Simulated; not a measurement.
{"formula": "Fe3(BO3)F3", "space_group": "P6_3/m", "property": "magnetic ground state among collinear orders", "method": {"name": "r²SCAN+U (U = 2.5 eV on Fe)", "program": "dft", "known_error": "On oxides and halides with a U in our tests, it told rightly whether a magnet has a net moment or is an antiferromagnet in 158 of 184, missed measured ordered moments by 0.3 μB on average, and gave an order to 10 of 11 that really have none. Its competing phases and elements may have used one too. Put on one zero, their energies agreed within 0.13 meV per atom in nine of ten, but about one magnetic run in fifty ended in another state."}, "notes": ["The moments are spins alone, and a site's is that within a sphere whose radius is about 0.4 of its atom's shortest bond.", "In our tests on oxides, the gap in r²SCAN with a U missed measured ones by 0.5 eV on average, and was about as often too wide as too narrow."], "caution": "Some of these results are doubtful; see the notes after them.", "values": {"magnetic_order": "antiferromagnetic", "kind_of_order_is_decided_in_this_method": true, "net_moment_μB_per_formula_unit": 0.0, "site_moments_μB": {"Fe": [3.41, -3.41]}, "list_of_orders": [{"order": "the ground state's order (spins opposed in all of the Fe–Fe pairs at 3.12 Å and all at 3.57 Å)", "energy_meV_per_magnetic_atom": -12.1}, {"order": "spins opposed in 1/3 of the Fe–Fe pairs at 3.12 Å and all at 3.57 Å", "energy_meV_per_magnetic_atom": -11.7}, {"order": "spins opposed in 1/3 of the Fe–Fe pairs at 3.12 Å and 2/3 at 3.57 Å", "energy_meV_per_magnetic_atom": -8.8}, {"order": "spins opposed in none of the Fe–Fe pairs at 3.12 Å and 2/3 at 3.57 Å", "energy_meV_per_magnetic_atom": -8.6}, {"order": "parallel spins", "energy_meV_per_magnetic_atom": 0}]}, "structure": {"cell": {"a": 8.887, "c": 3.342}, "sites": [["Fe", "6h", 0.3691, 0.0306, 0.25], ["B", "2c", "1/3", "2/3", 0.25], ["O", "6h", 0.1553, 0.6007, 0.25], ["F", "6h", 0.2947, 0.2064, 0.25]], "relaxed_in": "r²SCAN+U (U = 2.5 eV on Fe)", "starting_structure": "a calculated one from the Open Quantum Materials Database"}, "ground_state": {"method": "r²SCAN+U", "program": "dft", "energy_above_hull_meV_per_atom": 0}, "notes_on_the_results": {"notes": ["By their coarse meshes of k-points, the list's energies can be several meV off.", "The lowest calculated mixture of competing phases rests on the fitted energy of Fe, with which that metal's compounds are usually off by 0.1 eV for each of its atoms, and seldom by over 0.3. Alloys and other metal-rich compounds of Fe are left out in r²SCAN+U, and one of them might lower the mixture.", "Spins are opposed in all of the Fe–Fe pairs at 3.12 Å and in none at 3.34 Å. The spins form alternating (001) layers, 1.7 Å apart.", "This is the lowest state found from 14 collinear starts. The list's distances and energies, per Fe, are from rougher runs with fewer k-points, on the structure relaxed from parallel spins. With the full k-points, and relaxed only where that promised a gain, this state lies 12.1 meV per Fe below parallel spins. Relaxing this order promised next to no gain, so its structure is the one to which the parallel start relaxed. The list leaves out further states, from −8.5 up.", "The electrons with a U may settle in several states, and this is the lowest that a search found in this cell."]}}